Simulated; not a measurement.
{"formula": "AlF3", "space_group": "R-3c", "property": "thermal expansion", "method": {"name": "the quasi-harmonic approximation to first order (Grüneisen's relation), by finite displacements in r²SCAN", "program": "The DFT code for the forces and stresses, with our own scripts for the phonons and their sums", "known_error": "In our test of r²SCAN on 31 insulators without moments, mostly simple and all bonded in three dimensions, the mean coefficient near 300 K was typically 9% from the measured one, and nine in ten were within 20%, while the seven whose axes were compared, all uniaxial, were typically 1 × 10⁻⁶/K off along an axis and 4 at worst, which a crystal that expands more may exceed."}, "notes": ["The phonons are frozen waves at 2 special wavevectors, in supercells of up to 32 atoms, with the crystal pulled and pushed by up to 0.8%.", "The modes and the stiffness are kept as at 0 K, so above 300 K a real crystal's coefficient usually rises further than these do.", "The full quasi-harmonic approximation, which lets the crystal soften as it swells, tends to overshoot in insulators. Here it takes each frequency as a straight line in the strain, which raised its value by 1 to 8% in our test on seven cubic crystals.", "Left out are defects, melting and other changes of phase, and any anharmonicity beyond the modes' shift with strain.", "A mean coefficient is over the directions, and at one temperature unless a range is named. The bulk moduli are Reuss's bound. Those at 0 and 300 K are the static lattice's at those temperatures' volumes, so they have only the softening that comes from swelling. The modes are grouped by frequency, and their Grüneisen parameters are weighted by heat capacity. Those, the thermal pressures and any compliances are at the volume of 0 K with zero-point motion, and the mean coefficient is the thermal pressure over three times the modulus there.", "The remaining notes are on the crystal's structure and ground state.", "The gap of a halide in r²SCAN is typically 25 to 35% too narrow, by our tests."], "caution": "Some of these results are doubtful; see the notes after them.", "structure": {"cell": {"a": 4.883, "c": 12.482}, "sites": [["Al", "6b", 0, 0, 0], ["F", "18e", 0.4134, 0, 0.25]], "relaxed_in": "r²SCAN", "starting_structure": "a measured one from the Crystallography Open Database"}, "values": {"mean_linear_expansion_at_300_K_1e-6_per_K": 18.8, "expansion_by_axis_at_300_K_1e-6_per_K": {"a": 27, "b": 27, "c": 2.6}, "thermal_pressure_by_axis_at_300_K_MPa_per_K": {"a": 2.0, "b": 2.0, "c": 2.2}, "compliances_at_0_K_per_TPa": {"S11 + S12": 16.2, "S13": -2.79, "S33": 6.37}, "mean_linear_expansion_by_temperature_1e-6_per_K": {"100 K": 8.6, "200 K": 15.6, "300 K": 18.8, "400 K": 20, "500 K": 21, "700 K": 22, "1000 K": null, "1300 K": null}, "mean_linear_expansion_from_300_to_1000_K_1e-6_per_K": null, "fully_quasi_harmonic_expansion_at_300_K_1e-6_per_K": 19.9, "mean_gruneisen_parameter_at_300_K": 0.72, "mean_frequency_by_third_of_the_modes_cm-1": {"lowest": 188, "middle": 355, "highest": 613}, "gruneisen_parameter_by_third_of_the_modes": {"lowest": 1.1, "middle": 0.6, "highest": 0.4}, "part_of_mean_expansion_by_third_of_the_modes_1e-6_per_K": {"lowest": 11.3, "middle": 5.1, "highest": 2.4}, "thermal_pressure_at_300_K_MPa_per_K": 2.0, "zero_point_swelling_percent_of_volume": 1.49, "volume_at_300_K_Å3_per_atom": 11.01, "density_at_300_K_g_per_cm3": 3.17, "static_bulk_modulus_GPa": 38, "bulk_modulus_at_0_K_GPa": 36, "bulk_modulus_at_300_K_GPa": 35, "heat_capacity_at_constant_pressure_at_300_K_J_per_K_mol_atoms": 18.8, "specific_heat_at_300_K_J_per_g_K": 0.895}, "measured": ["The measured heat capacity is 18.77 J/(K·mol of atoms), at 298.15 K (quoted by the CRC Handbook of Chemistry and Physics, 2000).", "Measured: bulk modulus 53.06 GPa (powder, 295 K, diamond-anvil X-ray diffraction).", "Measured: density 3.07 g/cm³ (288 to 298 K).", "Measured: density 3.1 g/cm³ (trigonal).", "Measured: density 3.2 g/cm³.", "Measured: heat capacity 17.96 cal/(mol K) (298 K).", "Measured: heat capacity 75.122 J/(mol K) (298.15 K).", "Measured: heat capacity 17.951 cal/(mol K) (α, 298 K).", "Measured: volume 10.90 Å³/atom (diffraction).", "Measured: volume 10.92 Å³/atom (diffraction)."], "ground_state": {"method": "r²SCAN", "program": "dft", "energy_above_hull_meV_per_atom": 0, "magnetic_order": "none"}, "notes_on_the_results": {"notes": ["As a check, a set that samples the zone more coarsely (2 special wavevectors, in supercells of up to 16 atoms) gives a mean coefficient of 18.2 × 10⁻⁶/K and a mean Grüneisen parameter of 0.70. Along an axis the two sets' coefficients differ by up to 1.7 × 10⁻⁶/K. Both sets were chosen from the lattice alone, since none of the learned potentials could guide the choice.", "By 1000 K its length along an axis has changed by over 1.7%, beyond which this first-order theory isn't trusted. At face value, and if the crystal stays solid, its mean coefficients in 10⁻⁶/K are 22.5 at 1000 K, 22.7 at 1300 K and an average of 21.5 from 300 to 1000 K, none of which is counted as a result.", "In the coarser set of wavevectors, the Grüneisen parameters of the groups of modes differ by up to 0.12, and their mean frequencies by up to 5%.", "No mode at these wavevectors has a negative Grüneisen parameter.", "In DFT the crystal passes our test of stability at the wavevectors that give these numbers, at the volume that it has at rest. But in the learned potentials PET-OMAD, PET-MAD and PET-OMat, which relax the structure in place of DFT, the crystal has imaginary modes of 50i, 34i and 40i cm⁻¹ at rest or under a slight strain. None of the distortions that DFT tried, frozen in with nothing relaxed, lowers its energy noticeably. If it has a very soft mode after all, so few wavevectors miss what that adds.", "A separate calculation of its harmonic spectrum, by frozen waves, found no imaginary mode at its own wavevectors."]}, "run_times": {"this_property": ["The learned potential PET-OMAD, relaxation, and quasi-harmonic phonons in supercells (8-atom unit cell): 2.7 min on 4 vCPUs (AMD EPYC).", "The learned potential PET-MAD, relaxation, and quasi-harmonic phonons in supercells (8-atom unit cell): 3.7 min on 4 vCPUs (AMD EPYC).", "The learned potential PET-OMat, relaxation, and quasi-harmonic phonons in supercells (8-atom unit cell): 90 s on 4 vCPUs (AMD EPYC).", "The learned potential PET-MAD, search for soft phonons and shears in small supercells, with nothing relaxed (8-atom unit cell, 9 irreducible q-points): 19 s on 4 vCPUs (AMD EPYC).", "The learned potential PET-OMat, search for soft phonons and shears in small supercells, with nothing relaxed (8-atom unit cell, 9 irreducible q-points): 14 s on 4 vCPUs (AMD EPYC).", "r²SCAN single point, 35 runs: from 7 s (24 atoms, 144 k-points) to 20 s (32 atoms, 36 k-points) on 16 vCPUs, summing to 6.6 min.", "r²SCAN single point, 71 runs: from 3 s (8 atoms, 320 k-points) to 24 s (16 atoms, 60 k-points) on 4 vCPUs, summing to 13 min.", "Together these used 3.2 vCPU-hours."]}}